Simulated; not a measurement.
{"formula": "Cs2Li2VTe4", "space_group": "C222", "property": "magnetic ground state among collinear orders", "method": {"name": "r²SCAN+rVV10", "program": "dft", "known_error": "On metals of V to Ni other than oxides and halides in our tests, it told rightly whether a magnet has a net moment or is an antiferromagnet in 82 of 96, made strong magnets' net moments 14% too large on average, and gave moments to 13 of 22 that have no magnetic order. Its competing phases and elements may have used any of our builds. Put on one zero, their energies agreed within 0.13 meV per atom in nine of ten, but about one magnetic run in fifty ended in another state."}, "notes": ["The moments are spins alone, and a site's is that within a sphere whose radius is about 0.4 of its atom's shortest bond.", "The values with spin–orbit coupling rest on a further run, with no atom moved and the spins started along c. All the others leave it out.", "The polarisation is averaged over about 0.1 eV.", "r²SCAN+rVV10 can give a metal moments that are too large, or that the real one lacks, and can choose the wrong order."], "caution": "Some of these results are doubtful; see the notes after them.", "values": {"magnetic_order": "ferromagnetic", "kind_of_order_is_decided_in_this_method": false, "net_moment_μB_per_formula_unit": 1.0, "magnetisation_T": 0.037, "site_moments_μB": {"V": 1.25, "Te": -0.05}, "spin_polarisation_at_fermi_level_percent": 100, "whole_band_gap_of_the_insulating_spin_eV": 1.61, "with_spin_orbit": {"sizes_of_spin_moments_μB": {"V": 1.26}, "net_spin_moment_μB_per_formula_unit": 1.02}, "without_it_on_the_same_k_points": {"sizes_of_spin_moments_μB": {"V": 1.24}, "net_spin_moment_μB_per_formula_unit": 1.0}, "list_of_orders": [{"order": "parallel spins", "energy_meV_per_magnetic_atom": 0}, {"order": "spins opposed in none of the V–V pairs at 6.59 Å, none at 6.62 Å and all at 8.01 Å", "energy_meV_per_magnetic_atom": 2.3}, {"order": "spins opposed in none of the V–V pairs at 6.59 Å, all at 6.62 Å and half at 8.01 Å", "energy_meV_per_magnetic_atom": 4.5}, {"order": "spins opposed in all of the V–V pairs at 6.59 Å, none at 6.62 Å and all at 8.01 Å", "energy_meV_per_magnetic_atom": 5.7}]}, "structure": {"cell": {"a": 6.617, "b": 14.596, "c": 6.586}, "sites": [["Cs", "4k", 0.25, 0.25, 0.2676], ["Li", "2a", 0, 0, 0], ["Li", "2c", 0.5, 0, 0.5], ["V", "2b", 0, 0.5, 0], ["Te", "8l", 0.2279, 0.4003, 0.7743]], "relaxed_in": "r²SCAN+rVV10", "starting_structure": "a calculated one, made by putting other elements into a structure from the Materials Project or the Crystallography Open Database and relaxing it with the learned potential PET-OMat"}, "ground_state": {"method": "r²SCAN+rVV10", "program": "dft", "energy_above_hull_meV_per_atom": 8}, "notes_on_the_results": {"notes": ["By their coarse meshes of k-points, the list's energies can be several meV off.", "The magnetic order is undecided, since the lowest states are too close to rank with confidence. One of them has opposed spins and no net moment, and the values are for another.", "This is the lowest state found from seven collinear starts. The list's distances and energies, per V, are from rougher runs with fewer k-points, on the structure relaxed from parallel spins. With the full k-points, and relaxed only where that promised a gain, the best other state lies 3.5 meV per V higher. The list leaves out further states, from +6.4 up.", "It is a half-metal, with its gap in the minority spin."]}}